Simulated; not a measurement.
{"formula": "MnAlCrO4", "space_group": "Imma", "property": "surface energy and band edges", "of": {"face": "(2 1 1)", "terminations": ["Cr, with 3 O at 0.54 Å beneath it as cut", "3 O, with O at 0.25 Å beneath it as cut"]}, "method": {"name": "r²SCAN+U (U = 1.7 eV on Mn and 1 eV on Cr) on a slab", "program": "dft"}, "notes": ["The cut breaks 8.6 Cr–O (2.00 to 2.01 Å), 6.9 Al–O (1.93 Å) and 3.5 Mn–O (2.02 Å) bonds per nm², for the two new faces together.", "The slab's two sides differ, so its energy and stress are their means, and any pair of numbers is in the order of the terminations.", "With a U, the d or f electrons at a face may have several states, and no other was sought.", "The slab is bare and stoichiometric. A learned potential (PET-OMat) chose its cut.", "The remaining notes are on the crystal's structure and ground state.", "A non-collinear magnetic order, of which none was calculated, may be lower.", "In our tests on oxides, the gap in r²SCAN with a U missed measured ones by 0.5 eV on average, and was about as often too wide as too narrow.", "r²SCAN+U can choose the wrong magnetic order, or give one to a crystal that really has none."], "caution": "Some of these results are doubtful; see the notes after them.", "structure": {"cell": {"a": 5.796, "b": 5.972, "c": 8.33}, "sites": [["Mn", "4e", 0, 0.25, 0.6295], ["Al", "4c", 0.25, 0.25, 0.25], ["Cr", "4a", 0, 0, 0], ["O", "8h", 0, 0.0374, 0.2394], ["O", "8i", 0.2263, 0.25, 0.0211]], "relaxed_in": "r²SCAN+U (U = 1.7 eV on Mn and 1 eV on Cr)", "starting_structure": "a guess, made by putting other elements into another crystal's structure, and relaxing or resizing it with learned potentials", "slab": {"atoms": 112, "thickness_A": 19.9, "surface_cell": {"a": 5.89, "b": 10.25, "gamma": 106.2}}}, "values": {"mean_surface_energy_J_per_m2": null, "ionisation_energy_eV": null, "electron_affinity_eV": null}, "ground_state": {"method": "r²SCAN+U", "program": "dft", "energy_above_hull_meV_per_atom": 0, "magnetic_order": "ferrimagnetic", "kind_of_order_is_decided_in_this_method": false}, "notes_on_the_results": {"notes": ["As cut, the slab has an electric field inside, from a polar cut or from charge that passes between its sides, and it wasn't relaxed. Another termination of this face needn't have one. Such a field tilts a slab's levels, and makes its energy depend on its thickness. So its figures are unreliable, and none is given as a value.", "The remaining notes are on the crystal's structure and ground state.", "The magnetic order is undecided, since the lowest states are too close to rank with confidence.", "The gap depends on the order: in r²SCAN+U and on the same k-points, another state, with opposed spins and no net moment, has a gap that is 0.34 eV wider."], "on_the_method": {"known_error": "None applies, since it gives no value."}}, "run_times": {"this_property": ["The learned potential PET-OMat, first guess at the structure, which DFT may not use (14 atoms): 9 s on 4 vCPUs (Intel Xeon).", "The learned potential PET-OMat, screening and relaxations of candidate slabs, 4 runs (at most 96 atoms): from 74 s (1 face) to 6.5 min (12 faces) on 16 vCPUs, summing to 13 min.", "r²SCAN+U single point, 19 runs (spin-polarised): from 8 s (28 atoms, 48 k-points) to 20 min (140 atoms, 50 k-points, cell with vacuum) on 16 vCPUs, summing to 86 min.", "r²SCAN+U single point, 2 runs (14 atoms, spin-polarised): 18 s (108 k-points) and 28 s (80 k-points) on 4 vCPUs (Intel Xeon).", "r²SCAN+U relaxation in a fixed cell, 4 runs (spin-polarised, cell with vacuum): from 96 s (84 atoms, 4 k-points, 6 steps) to 3.5 min (140 atoms, 6 k-points, 5 steps) on 16 vCPUs, summing to 9.1 min.", "r²SCAN+U single point with band energies, 2 runs (140 atoms, spin-polarised, cell with vacuum): 4.3 min (9 k-points, bands at 16 k-points) and 7.2 min (8 k-points, bands at 18 k-points) on 16 vCPUs (AMD EPYC).", "r²SCAN+U single point with band energies (14 atoms, 48 k-points, bands at 1 k-point, spin-polarised): 15 s on 4 vCPUs (Intel Xeon).", "HSE06 single point with band energies (14 atoms, 48 k-points, bands at 1 k-point, spin-polarised): 13 s on 16 vCPUs (AMD EPYC).", "HSE06 single point, 2 runs (84 atoms, spin-polarised, cell with vacuum): 3.5 min (4 k-points) and 7.5 min (6 k-points) on 16 vCPUs (AMD EPYC).", "Together these used 35 vCPU-hours.", "These runs were for 5 cuts of its faces together."]}}